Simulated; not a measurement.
{"subject": "Diffusion of one W adatom at a close-packed step of Mo(110)", "series": ["Adatoms at a close-packed step of Mo(110), in which the adatom changes", "W adatoms at a close-packed step of metals' bcc (110) faces, in which the substrate's metal changes"], "substrate": "The cell has Mo₈₀ and one adatom, in 10.89 × 11.76 Å at 90°, and is 24.7 Å high. It was cut from the bcc crystal (a = 3.143 Å in r²SCAN+rVV10), with close-packed rows along x, and its lowest 40 atoms are held. The slab is the vicinal (5 4 1) face, whose straight steps have no kinks and lie only four or five rows apart. The clean slab was relaxed in each semilocal method, also from one random shake, which found nothing lower by over 0.02 eV. No other reconstruction was tried, whatever the real face does.", "method": {"r²SCAN+rVV10": "Plane-wave PAW in the DFT code, with a cutoff of 450 eV (the middle of a smooth one), 3 × 3 k-points centred on Γ, Gaussian smearing of 0.15 eV extrapolated to zero, and a dipole correction. Spin is collinear, with a free moment. Each site and saddle is converged to 0.03 eV/Å on DFT's own forces, and each saddle's DFT curvature along its path is negative or nearly zero, unless a doubt says otherwise. Forces had an SCF tolerance of 1e-6 eV an atom, which is looser than the default. Each energy had the default, and the program's search for lower electronic states. In a magnetic slab that search keeps the order of the slab's moments.", "PBEsol": "Converged in the same way at its own lattice constant (-0.4%), with a cutoff of 420 eV. Its points began at r²SCAN+rVV10's, and it had no search of its own for other sites or paths.", "RPBE": "Converged in the same way at its own lattice constant (+1.0%), with a cutoff of 420 eV. Its points began at r²SCAN+rVV10's, and it had no search of its own for other sites or paths.", "search": "The learned potential PET-MAD-S v1.6.0 and then PET-OMAD-S v1.0.0, corrected to this case's 35 r²SCAN+rVV10 points, proposed the structures. From 24 unlike places it found 4 sites and traced 5 paths between sites, and 2 exchanges with one surface atom, of which DFT followed the lowest if it came within about 0.6 eV of the hops. Every energy here is DFT's, but which sites a saddle joins, and the stability of each point in other directions, rest on that corrected potential.", "left_out": "The energies have no zero-point or thermal part, and no spin–orbit coupling. The cell is neutral, and the surface has no defects but those named."}, "known_errors": ["Against 5 measured barriers along steps, r²SCAN+rVV10's median error is 35% (0.27 eV), and against 10 measured Ehrlich–Schwoebel barriers it is 0.15 eV (120% of their mean size), with 0.68 eV the worst. PBEsol's are 39% and 136%, and RPBE's 30% and 98%. Always guessing the median measured value would err by 18% and 0.05 eV (44%), so both miss our marks. It was noticed afterwards that one measured descent probably counts from a trap at the step's brink. Counted so, r²SCAN+rVV10's median error falls to 0.10 eV (85%), which still misses. Real steps have kinks, at which descent can be easier. On flat faces, mostly of metals, r²SCAN+rVV10's barriers have a median error of 26% against 87 measurements, which misses our mark of 20%.", "Against 26 measured adsorption energies of metal atoms, nearly all on metals, r²SCAN+rVV10's median error is 26% (0.53 eV; always guessing the measured median gives 15%), and it binds too strongly in 21. That misses our mark of 10%.", "A harder search from other starts, begun on another potential, was made for 7 random cases of this sort (1 slower one had not ended, and may do worse). It changed none of 27 barriers by over 0.03 eV, and 1 more had a value in only one of the searches. Rearranged structures are only met by chance, and it met one over 0.1 eV below the usual search's lowest in none of those cases.", "In 4 random cases at steps, one more layer with a finer k-mesh and more vacuum changed barriers by a mean of 0.02 eV (4% of their mean size) and at most 0.05 eV, and adsorption energies by a mean of 0.01 eV (1% or less of their mean size) and at most 0.01 eV. It changed one case's Ehrlich–Schwoebel barriers by more, from +0.09 to -0.06 eV by a hop, and from -0.07 to -0.16 by exchange. Wider terraces weren't tried. "], "meanings": "An adsorption energy is from the clean slab and the free atom, and is negative where the atom binds. The terrace's hop runs along the step, between the first and second rows behind the edge's own. A barrier for descending counts from the lowest site at the brink, or from the terrace's if the brink has none. An Ehrlich–Schwoebel barrier is the descent's saddle less that of the terrace's hop. In an exchange the adatom takes the place of an atom of the edge, and pushes it out to the step's foot. Exchange on the terrace and along the foot isn't covered, though on some (100) faces it is the terrace's easier move.", "doubts": ["Some of these results are doubtful; see the notes after them."], "energies_eV": {"barrier for hopping on the terrace": {"r²SCAN+rVV10": 0.739, "PBEsol": 0.744, "RPBE": 0.703}, "barrier for hopping along the step's foot": {"r²SCAN+rVV10": 0.752, "PBEsol": 0.733, "RPBE": 0.706}, "barrier for descending by a hop": {"r²SCAN+rVV10": 1.885, "PBEsol": 1.857, "RPBE": 1.706}, "Ehrlich–Schwoebel barrier, by a hop": {"r²SCAN+rVV10": 1.619, "PBEsol": 1.526, "RPBE": 1.413}, "barrier for descending by exchange": {"r²SCAN+rVV10": 0.656, "PBEsol": 0.604, "RPBE": 0.663}, "Ehrlich–Schwoebel barrier, by exchange": {"r²SCAN+rVV10": 0.389, "PBEsol": 0.273, "RPBE": 0.371}, "energy at the step's foot, from the terrace": {"r²SCAN+rVV10": -0.701, "PBEsol": -0.735, "RPBE": -0.552}, "adsorption energy at the step's foot": {"r²SCAN+rVV10": -7.143, "PBEsol": -8.03, "RPBE": -6.599}}, "agreement_between_methods": ["The barrier for hopping along the step's foot spans 0.046 eV among these 3 methods, or 6% of their mean size.", "The adsorption energy at the step's foot spans 1.431 eV among these 3 methods, or 20% of their mean size.", "Of descent by a hop and descent by exchange, descent by exchange is lower in r²SCAN+rVV10, PBEsol and RPBE.", "They agree on the sign of each energy that more than one of them gives."], "rates_per_second": {"about": "At 25, 100, 250 and 400 °C, for crossing one copy of that saddle from the site that its barrier counts from, by transition-state theory with no tunnelling or recrossing. Every method takes r²SCAN+rVV10's prefactors, which treat the adatom alone, on a held slab, as a quantum harmonic oscillator. The prefactors haven't been checked against measurements, and an error of 0.1 eV in a barrier changes a rate 49-fold at 25 °C and 5.6-fold at 400 °C.", "hopping on the terrace": {"prefactor": "1.5e12, 1.5e12, 1.5e12, 1.5e12 (from vibrations of 1.4, 3.3 and 5.5 THz at the site, and 3.1 and 5.6 THz across the saddle)", "r²SCAN+rVV10": "4.8e-1, 1.6e2, 1.1e5, 4.4e6", "PBEsol": "4.0e-1, 1.3e2, 1.0e5, 4.0e6", "RPBE": "2.0e0, 4.8e2, 2.5e5, 8.2e6", "fastest_over_slowest": "4.9, 3.6, 2.5, 2"}, "hopping along the step's foot": {"prefactor": "2.3e12, 2.3e12, 2.3e12, 2.3e12 (from vibrations of 2.1, 2.6 and 5.0 THz at the site, and 2.4 and 5.0 THz across the saddle)", "r²SCAN+rVV10": "4.4e-1, 1.6e2, 1.3e5, 5.3e6", "PBEsol": "9.2e-1, 2.9e2, 2.0e5, 7.4e6", "RPBE": "2.6e0, 6.6e2, 3.6e5, 1.2e7", "fastest_over_slowest": "6, 4.2, 2.8, 2.2"}, "descending by a hop": {"prefactor": "2.0e12, 2.0e12, 2.0e12, 2.0e12 (from vibrations of 1.5, 3.2 and 5.4 THz at the site, and 2.9 and 4.4 THz across the saddle)", "r²SCAN+rVV10": "2.8e-20, 7.0e-14, 1.4e-6, 1.5e-2", "PBEsol": "8.2e-20, 1.7e-13, 2.6e-6, 2.5e-2", "RPBE": "2.9e-17, 1.8e-11, 7.3e-5, 3.4e-1", "fastest_over_slowest": "1.1e3, 2.6e2, 53, 22"}, "descending by exchange": {"prefactor": "1.5e12, 1.5e12, 1.5e12, 1.5e12 (assumed to be that for hopping on the terrace, so these rates may be tenfold off or more)", "r²SCAN+rVV10": "1.2e1, 2.1e3, 7.2e5, 1.8e7", "PBEsol": "9.3e1, 1.0e4, 2.3e6, 4.5e7", "RPBE": "9.3e0, 1.7e3, 6.1e5, 1.6e7", "fastest_over_slowest": "9.9, 6.3, 3.7, 2.8"}}, "sites_and_saddles_in_r²SCAN+rVV10": {"terrace site": {"nearest_neighbours_A": "1 Mo at 2.39, 1 Mo at 2.40, 1 Mo at 2.75, 1 Mo at 2.79", "distance_beyond_the_edge's_row_A": -3.78, "height_over_the_edge's_row_A": 1.9, "most_displaced_atom_of_the_slab": "Mo, by 0.13 Å", "adatom's_Bader_charge_e": -0.22, "adatom's_Hirshfeld_moment_muB": 0.0, "cell's_moment_muB": 1.03, "change_in_the_work_function_eV": -0.32, "atoms_around_the_adatom_A": "W 0.00 0.00 0.00; Mo 0.93 0.90 -2.01; Mo -0.89 -1.63 -1.53; Mo -1.79 0.89 -1.89; Mo 1.82 -1.57 -1.42; Mo -0.01 -0.80 -3.89"}, "saddle on the terrace": {"energy_over_the_terrace_site_eV": 0.739, "nearest_neighbours_A": "2 Mo at 2.35", "distance_beyond_the_edge's_row_A": -3.76, "height_over_the_edge's_row_A": 1.92, "most_displaced_atom_of_the_slab": "Mo, by 0.15 Å", "adatom's_Bader_charge_e": -0.2, "adatom's_Hirshfeld_moment_muB": 0.0, "cell's_moment_muB": 1.01, "change_in_the_work_function_eV": -0.28, "adatom's_rough_share_of_the_motion_along_the_path": 0.93, "atoms_around_the_adatom_A": "W 0.00 0.00 0.00; Mo -0.53 1.01 -2.06; Mo 0.45 -1.71 -1.55; Mo 2.16 0.86 -1.93; Mo -2.21 -1.51 -1.47; Mo 3.17 -1.61 -1.51; Mo -3.24 0.95 -1.98; Mo 1.31 -0.75 -3.89"}, "site at the brink": {"energy_over_the_terrace_site_eV": 0.473, "nearest_neighbours_A": "2 Mo at 2.39, 1 Mo at 2.64", "distance_beyond_the_edge's_row_A": -1.3, "height_over_the_edge's_row_A": 1.86, "most_displaced_atom_of_the_slab": "Mo, by 0.13 Å", "adatom's_Bader_charge_e": -0.21, "adatom's_Hirshfeld_moment_muB": 0.0, "cell's_moment_muB": 1.15, "change_in_the_work_function_eV": -0.27, "atoms_around_the_adatom_A": "W 0.00 0.00 0.00; Mo 1.07 0.84 -1.96; Mo -0.73 -1.67 -1.55; Mo -1.68 0.87 -1.85; Mo 1.99 -1.60 -1.50; Mo 0.12 -0.86 -3.84; Mo -3.47 -1.61 -1.58; Mo 0.11 3.36 -2.44"}, "saddle of the descent by a hop": {"energy_over_the_terrace_site_eV": 2.358, "nearest_neighbours_A": "1 Mo at 2.29, 1 Mo at 2.31", "distance_beyond_the_edge's_row_A": 0.77, "height_over_the_edge's_row_A": 1.65, "most_displaced_atom_of_the_slab": "Mo, by 0.12 Å", "adatom's_Bader_charge_e": -0.14, "adatom's_Hirshfeld_moment_muB": 0.41, "cell's_moment_muB": 1.56, "change_in_the_work_function_eV": -0.17, "adatom's_rough_share_of_the_motion_along_the_path": 0.94, "atoms_around_the_adatom_A": "W 0.00 0.00 0.00; Mo 1.41 0.46 -1.74; Mo -1.51 0.45 -1.70; Mo 0.33 2.93 -2.11; Mo 0.34 -1.36 -3.43; Mo -0.52 1.21 -3.97"}, "saddle of the descent by exchange": {"energy_over_the_terrace_site_eV": 1.129, "nearest_neighbours_A": "1 Mo at 2.35, 1 Mo at 2.46, 1 Mo at 2.56, 1 Mo at 2.66", "distance_beyond_the_edge's_row_A": -0.91, "height_over_the_edge's_row_A": 1.25, "most_displaced_atom_of_the_slab": "Mo, by 0.93 Å, with its neighbours 1 W at 2.35, 1 Mo at 2.40 Å", "adatom's_Bader_charge_e": -0.26, "adatom's_Hirshfeld_moment_muB": 0.0, "cell's_moment_muB": 1.04, "change_in_the_work_function_eV": -0.19, "adatom's_rough_share_of_the_motion_along_the_path": 0.24, "atoms_around_the_adatom_A": "W 0.00 0.00 0.00; Mo -0.66 -2.05 -0.93; Mo 1.29 1.49 -1.47; Mo -1.56 1.42 -1.45; Mo 2.18 -1.14 -1.01; Mo 0.22 -0.41 -3.15; Mo -3.31 -1.13 -1.07; Mo -2.46 -0.38 -3.25; Mo 1.22 -2.90 -2.75"}, "site at the step's foot": {"energy_over_the_terrace_site_eV": -0.701, "nearest_neighbours_A": "1 Mo at 2.39, 1 Mo at 2.61, 1 Mo at 2.72, 1 Mo at 2.80", "distance_beyond_the_edge's_row_A": 2.58, "height_over_the_edge's_row_A": -0.16, "most_displaced_atom_of_the_slab": "Mo, by 0.12 Å", "adatom's_Bader_charge_e": -0.25, "adatom's_Hirshfeld_moment_muB": 0.0, "cell's_moment_muB": 1.14, "change_in_the_work_function_eV": -0.07, "atoms_around_the_adatom_A": "W 0.00 0.00 0.00; Mo 0.68 0.79 -2.15; Mo -1.15 -1.71 -1.60; Mo -1.12 2.46 -0.30; Mo 1.55 -1.73 -1.57; Mo 1.55 2.52 -0.29; Mo -2.08 0.75 -1.99; Mo 3.39 0.78 -2.04; Mo -0.28 -0.91 -4.01; Mo -0.29 3.31 -2.55"}, "saddle along the step's foot": {"energy_over_the_terrace_site_eV": 0.051, "nearest_neighbours_A": "1 Mo at 2.36, 1 Mo at 2.54, 1 Mo at 2.57", "distance_beyond_the_edge's_row_A": 2.48, "height_over_the_edge's_row_A": -0.15, "most_displaced_atom_of_the_slab": "Mo, by 0.20 Å", "adatom's_Bader_charge_e": -0.22, "adatom's_Hirshfeld_moment_muB": 0.0, "cell's_moment_muB": 1.05, "change_in_the_work_function_eV": -0.01, "adatom's_rough_share_of_the_motion_along_the_path": 0.93, "atoms_around_the_adatom_A": "W 0.00 0.00 0.00; Mo -0.37 0.73 -2.22; Mo 0.58 -1.88 -1.62; Mo 0.59 2.49 -0.25; Mo 2.36 0.66 -1.96; Mo -2.12 -1.80 -1.59; Mo -2.11 2.43 -0.30; Mo -3.06 0.66 -1.98; Mo 3.26 2.45 -0.28; Mo 3.30 -1.82 -1.62"}}, "clean_surface": {"work_function_eV": {"r²SCAN+rVV10": 4.47, "PBEsol": 4.47, "RPBE": 4.2}, "largest_Hirshfeld_moment_of_an_atom_muB": {"r²SCAN+rVV10": 0.27, "PBEsol": 0.0, "RPBE": 0.0}}, "free_atom": {"moment_muB": {"r²SCAN+rVV10": 6.0, "PBEsol": 6.0, "RPBE": 6.0}, "note": "Each is that method's lowest state, while the real atom has 4 unpaired electrons (by ASE's table)."}, "notes_on_the_results": {"doubts": ["The clean slab is magnetic in r²SCAN+rVV10 (up to 0.27 μB on an atom), but not in PBEsol and RPBE. That magnetism may be an error of the functional, which its values then carry."]}, "run_times": ["r²SCAN+rVV10 relaxation of a bulk metal in the DFT code (1 atoms): 9 s on 8 vCPUs (AMD EPYC).", "r²SCAN+rVV10 relaxation of a clean slab (80 atoms): 1,062 s on 16 vCPUs (AMD EPYC).", "search for sites and paths on the learned potential PET-MAD-S v1.6.0 (81 atoms): 483 s on 8 vCPUs (AMD EPYC).", "r²SCAN+rVV10 single points that steer the search in the DFT code, 7 runs (81 atoms): 311 to 1,999 s each on 16 vCPUs (AMD EPYC, Intel Xeon, Intel Xeon Platinum 8488C).", "search for sites and paths on the learned potential PET-OMAD-S v1.0.0, corrected to the DFT points so far, 3 runs (81 atoms): 173 to 517 s each on 8 vCPUs (AMD EPYC, Intel Xeon).", "r²SCAN+rVV10 points that settle a minimum, and its search for lower states, in the DFT code, 3 runs (81 atoms): 1,197 to 1,865 s each on 16 vCPUs (AMD EPYC, Intel Xeon).", "r²SCAN+rVV10 points that settle a saddle, and its search for lower states, in the DFT code, 4 runs (81 atoms): 1,355 to 5,268 s each on 16 vCPUs (AMD EPYC, Intel Xeon).", "r²SCAN+rVV10 single point of a clean slab, with the search for lower states, in the DFT code (80 atoms): 1,233 s on 16 vCPUs (AMD EPYC).", "r²SCAN+rVV10 states of a free atom in the DFT code (1 atoms): 31 s on 8 vCPUs (AMD EPYC).", "r²SCAN+rVV10 single points for the adatom's vibrations in the DFT code, 6 runs (81 atoms): 1,459 to 2,409 s each on 16 vCPUs (AMD EPYC 9755, Intel Xeon, Intel Xeon 6975P-C).", "PBEsol relaxation of a bulk metal in the DFT code (1 atoms): 7 s on 8 vCPUs (AMD EPYC).", "PBEsol relaxation of a clean slab, 2 runs (80 atoms): 63 to 334 s each on 16 vCPUs (AMD EPYC).", "PBEsol single point of a clean slab, with the search for lower states, in the DFT code (80 atoms): 290 s on 16 vCPUs (AMD EPYC).", "PBEsol states of a free atom in the DFT code (1 atoms): 13 s on 8 vCPUs (AMD EPYC).", "PBEsol points that settle a minimum, and its search for lower states, in the DFT code, 3 runs (81 atoms): 778 to 1,688 s each on 16 vCPUs (AMD EPYC 9755, Intel Xeon, Intel Xeon 6975P-C).", "PBEsol points that settle a saddle, and its search for lower states, in the DFT code, 4 runs (81 atoms): 588 to 2,224 s each on 16 vCPUs (AMD EPYC, AMD EPYC 9755, Intel Xeon).", "RPBE relaxation of a bulk metal in the DFT code (1 atoms): 7 s on 8 vCPUs (AMD EPYC).", "RPBE relaxation of a clean slab, 2 runs (80 atoms): 54 to 359 s each on 16 vCPUs (AMD EPYC).", "RPBE single point of a clean slab, with the search for lower states, in the DFT code (80 atoms): 329 s on 16 vCPUs (AMD EPYC).", "RPBE states of a free atom in the DFT code (1 atoms): 13 s on 8 vCPUs (AMD EPYC).", "RPBE points that settle a minimum, and its search for lower states, in the DFT code, 3 runs (81 atoms): 701 to 1,353 s each on 16 vCPUs (AMD EPYC, Intel Xeon, Intel Xeon 6975P-C).", "RPBE points that settle a saddle, and its search for lower states, in the DFT code, 4 runs (81 atoms): 694 to 1,126 s each on 16 vCPUs (AMD EPYC, Intel Xeon 6975P-C)."]}